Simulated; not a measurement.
{"subject": "A step of wet etching: the Si–C bond of Si(OH)₃–CH₂Cl, attacked in water by HF₂⁻, with 3 further water molecules", "context": "The cluster is a free molecule that stands for one site of a low-k film, as made or after a plasma, with no lattice to hold it. The etchant is met in buffered and dilute HF. Clusters and etchants are crossed systematically, so this needn't be a workable etch, and one step's rate isn't a film's etch rate.", "cluster_smiles": "O[Si:1](O)(O)[CH2:2]Cl", "etchant_smiles": "[F-:3].F", "numbered_atoms": "1 is the centre, 2 leaves it, and 3 or an atom like it attacks. Protons on N, O, S and halogens are free to move, so the names are of the starting forms.", "total_charge": -1, "method": {"search": "A learned potential (OrbMol-v2), with a correction for the solvent that we fitted to DFT, searched at random for the complexes, intermediates and saddles, with protons passing directly or by way of the other molecules. It kept only paths on which the named etchant breaks the named bond, though a water may bind the centre too, and which leave the cluster's other bonds whole. So an attack by another of the molecules, on another bond or on a capping group may be faster. Most of that search ran on a quicker network that we taught to copy the potential, which then refined the lowest. All structures are closed shells, so no path by way of radicals, or of the solid's own electrons and holes, was searched.", "structures_and_vibrations": "B3LYP-D4 in PySCF, in a C-PCM continuum of water with SMD's radii (but at least 2 Å for metals), then converged the lowest candidates, followed each saddle downhill to both its ends by relaxations in short steps, and gave the vibrations, by differences of its forces. Its basis is def2-SVP on H to F, and def2-TZVP on heavier atoms without the main groups' f functions, with diffuse functions on N, chalcogens and halogens. Every structure, vibration and energy here is from DFT or beyond. ", "energies": "Final energies are single points by PySCF, in the def2-TZVPD basis with density fitting, in SMD's continuum of water at 25 °C, with SMD18's radii for Br and I and at least 2 Å for each metal. Elements past Kr have def2's scalar-relativistic core potentials, and there is no other relativity, no spin–orbit coupling and no counterpoise correction. The second continuum is C-PCM, with 1.2 times the van der Waals radii (1.32 Å for H, and at least 2.4 Å for metals) and no surface tensions. The values in a vacuum are on the same structures. There most ions with two or more negative charges don't bind their last electrons, which only the basis holds in. CCSD(T) is a composite estimate of its basis limit in a vacuum, with ωB97M-V's solvation energy added: Hartree–Fock in quadruple zeta, MP2's correlation extrapolated from triple and quadruple zeta (both by PySCF), and Psi4's DLPNO-CCSD(T) less its local MP2 in triple zeta, with its normal cut-offs, but for a tight one on pairs and looser ones on triples. The bases are jun-cc-pV(n+d)Z for H, B to F and Al to Cl, cc-pwCVnZ for the d block, and aug-cc-pwCVnZ less its highest diffuse shell for the heavier p block, with core potentials from Cu on. The d block's outer cores and the heavier p block's d shells are correlated, and other cores are frozen. On 14 small reactions of ours, the local approximation was 0.014 eV (0.6% of their mean size) from canonical CCSD(T) on average, and at most 0.04 eV (3%), and bound every complex a little too weakly.", "charges_and_bond_orders": "Charges, Wiberg's bond orders (both in intrinsic atomic orbitals) and frontier levels are ωB97M-V's in SMD. Atoms are numbered by their lines in that point's own structure, and angles are in degrees.", "free_energies": "A free energy adds to each method's energy the zero-point and thermal terms of a rigid rotor and harmonic oscillator, with Grimme's free-rotor entropy for soft modes, at 1 mol/L. Each state is the lowest arrangement that was found for it, with no symmetry number or entropy of conformers, so values are for one bond. Changes of conformer and of hydrogen bonds, the moves of protons away from an intermediate's centre or within the reactants' and products' complexes, and a metal's uptake of water are all taken to be fast.", "barriers_and_rates": "The barrier is the largest rise in free energy along the path, from the separate reactants, their complex, or any intermediate that is reached before that rise's top. B3LYP-D4, with estimated thermal terms, judges which minima off the path are so reached. But where such a minimum seemed deep enough to raise the barrier, and its way in lay within about 30 kJ/mol of that top, ωB97M-V at 25 °C settles it for all methods. Every method's barrier is along the path that is lowest by ωB97M-V, which needn't be its own lowest. Rates are Eyring's, with no tunnelling or recrossing. The continuum is that of pure water at 25 °C at every temperature, which is a rough stand-in for a hot or concentrated bath, and its own entropy is counted in the energy. Bringing molecules together costs a gas's entropy here, so a barrier from the separate reactants probably grows too fast with temperature, by roughly 15 kJ/mol in 100 K, and these rates give no reliable activation energy."}, "known_errors": "These calculations missed their check against measurements, in every method. On 31 measured rates of molecules in water, ωB97M-V's barriers are 13 kJ/mol (17%) off on average, which is over a hundredfold in rate. It orders 49 of 53 clearly different pairs of molecules' rates rightly, but its differences are about as far off as the measured ones are large. Against 19 etch rates of Si, Ge and their compounds, each taken as one site's barrier, it's 27 kJ/mol (30%) off, and orders only 16 of 21 clear pairs rightly, so it doesn't predict selectivities. Its 22 activation energies are 30 kJ/mol (51%) too low on average. No molecule tested an oxidation, fluoride's attack on Si, or any bond of Si or Ge but Si–O, and nothing tested HfO₂, ZrO₂, a low-k film or any III–V compound but AlN. In our own tests, three new searches in place of the one, with an earlier and less thorough way of following them up, moved 102 barriers by 4 kJ/mol (6%) on average, 13 of them by over 10, and by at most 26. Converging and vibrating the structures again in a triple-zeta basis on every atom moved 21 smaller cases' barriers by 1.2 kJ/mol (1.4%) on average, and by at most 4. The forces leave out the grid's response. Adding it, on a finer grid, moved 34 structures' free energies by 0.3 kJ/mol on average (0.4% of a typical barrier), and by at most 3.", "separate_reactants": {"about": "The zero of every level is the cluster alone at 1 mol/L, and the etchant together with its waters at 1 mol/L, each in the continuum. The etchant's waters are arranged as in a further search, for forms with fewer hydrogen bonds, whose softer vibrations lower the free energy. ", "cluster": {"centre": "Si2", "centre's_charge": 1.87, "centre's_neighbours": [{"atoms": "Si2–C5", "group": "CH₂(Cl), which leaves", "length_ang": 1.867, "bond_order": 0.73, "charge": -0.72}, {"atoms": "Si2–O1", "group": "OH", "length_ang": 1.639, "bond_order": 0.75, "charge": -0.91, "hydrogen_bonds_accepted": 0, "angle_from_the_leaving_atom": 111}, {"atoms": "Si2–O3", "group": "OH", "length_ang": 1.641, "bond_order": 0.75, "charge": -0.91, "hydrogen_bonds_accepted": 0, "angle_from_the_leaving_atom": 112}, {"atoms": "Si2–O4", "group": "OH", "length_ang": 1.636, "bond_order": 0.77, "charge": -0.91, "hydrogen_bonds_accepted": 0, "angle_from_the_leaving_atom": 106}], "highest_filled_eV": -10.399, "lowest_empty_eV": 0.659}, "etchant_with_its_waters": {"molecules": "HF₂⁻ + 3 H₂O", "highest_filled_eV": -11.33, "imaginary_modes_counted_as_real_per_cm": ["52i"]}}, "mechanism": "associative: the centre takes a new group, and the bond breaks afterwards", "lowest_path_found": [{"point": "the reactants' complex", "molecules": "SiCH₅O₃Cl + HF₂⁻ + 3 H₂O", "free_energy_at_25_C_kJ_per_mol": {"ωB97M-V": 17.3, "PBE0-D3(BJ)": 10.5, "r²SCAN-D4": 6.3, "LC-ωPBE-D3(BJ)": 22.1, "CCSD(T)": 22.6, "ωB97M-V in C-PCM": 9.2}, "energy_without_thermal_terms_by_ωB97M-V_kJ_per_mol": -60.9, "centre": "Si2", "centre's_charge": 1.82, "centre's_neighbours": [{"atoms": "Si2–C5", "group": "CH₂(Cl), which leaves", "length_ang": 1.87, "bond_order": 0.76, "charge": -0.69}, {"atoms": "Si2–O1", "group": "OH", "length_ang": 1.64, "bond_order": 0.77, "charge": -0.94, "hydrogen_bonds_accepted": 0, "angle_from_the_leaving_atom": 109}, {"atoms": "Si2–O3", "group": "OH", "length_ang": 1.638, "bond_order": 0.78, "charge": -0.95, "hydrogen_bonds_accepted": 0, "angle_from_the_leaving_atom": 109}, {"atoms": "Si2–O4", "group": "OH", "length_ang": 1.641, "bond_order": 0.76, "charge": -0.94, "hydrogen_bonds_accepted": 0, "angle_from_the_leaving_atom": 104}]}, {"point": "saddle 1", "what": "Between the two ends of its descents, Si2–F7 forms and H17 moves from O9 to F8.", "unstable_mode_per_cm": "105i", "that_mode_mostly_changes": ["Si2–F7"], "free_energy_at_25_C_kJ_per_mol": {"ωB97M-V": 58.7, "PBE0-D3(BJ)": 61.0, "r²SCAN-D4": 49.2, "LC-ωPBE-D3(BJ)": 68.2, "CCSD(T)": 64.1, "ωB97M-V in C-PCM": 57.4}, "energy_without_thermal_terms_by_ωB97M-V_kJ_per_mol": -19.9, "centre": "Si2", "centre's_charge": 1.82, "centre's_neighbours": [{"atoms": "Si2–C5", "group": "CH₂(Cl), which leaves", "length_ang": 1.894, "bond_order": 0.71, "charge": -0.7}, {"atoms": "Si2–O1", "group": "OH", "length_ang": 1.666, "bond_order": 0.72, "charge": -0.92, "hydrogen_bonds_accepted": 0, "angle_from_the_leaving_atom": 115}, {"atoms": "Si2–O3", "group": "OH", "length_ang": 1.687, "bond_order": 0.66, "charge": -0.94, "hydrogen_bonds_accepted": 0, "angle_from_the_leaving_atom": 105}, {"atoms": "Si2–O4", "group": "OH", "length_ang": 1.654, "bond_order": 0.74, "charge": -0.92, "hydrogen_bonds_accepted": 0, "angle_from_the_leaving_atom": 117}, {"atoms": "Si2–F7", "group": "F", "length_ang": 2.167, "bond_order": 0.22, "charge": -0.65, "hydrogen_bonds_accepted": 2, "angle_from_the_leaving_atom": 78}], "other_changing_bonds": [{"atoms": "F8–H17", "length_ang": 1.039, "bond_order": 0.52}, {"atoms": "O9–H17", "length_ang": 1.358, "bond_order": 0.3}]}, {"point": "intermediate 1", "what": "an adduct", "molecules": "SiCH₅O₃ClF⁻ + HF + 3 H₂O", "free_energy_at_25_C_kJ_per_mol": {"ωB97M-V": 43.9, "PBE0-D3(BJ)": 44.0, "r²SCAN-D4": 35.9, "LC-ωPBE-D3(BJ)": 50.9, "CCSD(T)": 44.7, "ωB97M-V in C-PCM": 36.6}, "energy_without_thermal_terms_by_ωB97M-V_kJ_per_mol": -39.7, "centre": "Si2", "centre's_charge": 1.83, "centre's_neighbours": [{"atoms": "Si2–C5", "group": "CH₂(Cl), which leaves", "length_ang": 1.906, "bond_order": 0.71, "charge": -0.69}, {"atoms": "Si2–O1", "group": "OH", "length_ang": 1.689, "bond_order": 0.68, "charge": -0.87, "hydrogen_bonds_accepted": 1, "angle_from_the_leaving_atom": 122}, {"atoms": "Si2–O3", "group": "OH", "length_ang": 1.798, "bond_order": 0.51, "charge": -0.83, "hydrogen_bonds_accepted": 1, "angle_from_the_leaving_atom": 96}, {"atoms": "Si2–O4", "group": "OH", "length_ang": 1.688, "bond_order": 0.68, "charge": -0.88, "hydrogen_bonds_accepted": 1, "angle_from_the_leaving_atom": 118}, {"atoms": "Si2–F7", "group": "F", "length_ang": 1.734, "bond_order": 0.47, "charge": -0.66, "hydrogen_bonds_accepted": 0, "angle_from_the_leaving_atom": 87}]}, {"point": "saddle 2", "what": "Between the two ends of its descents, Si2–C5 breaks, H13 moves from F7 to O10, H14 moves from O4 to C5 and H17 moves from O10 to O4.", "unstable_mode_per_cm": "382i", "that_mode_mostly_changes": ["C5–H14"], "free_energy_at_25_C_kJ_per_mol": {"ωB97M-V": 137.9, "PBE0-D3(BJ)": 135.7, "r²SCAN-D4": 121.2, "LC-ωPBE-D3(BJ)": 158.2, "CCSD(T)": 142.9, "ωB97M-V in C-PCM": 127.5}, "energy_without_thermal_terms_by_ωB97M-V_kJ_per_mol": 61.9, "centre": "Si2", "centre's_charge": 1.94, "centre's_neighbours": [{"atoms": "Si2–C5", "group": "CH₂(Cl), which leaves", "length_ang": 2.757, "bond_order": 0.16, "charge": -0.78}, {"atoms": "Si2–O1", "group": "OH", "length_ang": 1.638, "bond_order": 0.74, "charge": -0.91, "hydrogen_bonds_accepted": 1, "angle_from_the_leaving_atom": 87}, {"atoms": "Si2–O3", "group": "OH", "length_ang": 1.637, "bond_order": 0.76, "charge": -0.91, "hydrogen_bonds_accepted": 0, "angle_from_the_leaving_atom": 82}, {"atoms": "Si2–O4", "group": "OH", "length_ang": 1.653, "bond_order": 0.71, "charge": -0.93, "hydrogen_bonds_accepted": 1, "angle_from_the_leaving_atom": 72}, {"atoms": "Si2–F8", "group": "F", "length_ang": 1.633, "bond_order": 0.58, "charge": -0.61, "hydrogen_bonds_accepted": 0, "angle_from_the_leaving_atom": 173}], "other_changing_bonds": [{"atoms": "O4–H14", "length_ang": 1.025, "bond_order": 0.66}, {"atoms": "C5–H14", "length_ang": 1.828, "bond_order": 0.15}, {"atoms": "F7–H13", "length_ang": 1.054, "bond_order": 0.5}, {"atoms": "O10–H13", "length_ang": 1.332, "bond_order": 0.32}]}, {"point": "the products' complex", "molecules": "SiH₃O₃F + CH₃Cl + F⁻ + 3 H₂O", "free_energy_at_25_C_kJ_per_mol": {"ωB97M-V": -84.0, "PBE0-D3(BJ)": -83.2, "r²SCAN-D4": -97.5, "LC-ωPBE-D3(BJ)": -75.1, "CCSD(T)": -82.8, "ωB97M-V in C-PCM": -88.6}, "energy_without_thermal_terms_by_ωB97M-V_kJ_per_mol": -161.8, "centre": "Si2", "centre's_charge": 1.98, "centre's_neighbours": [{"atoms": "Si2–C5", "group": "CH₃(Cl), which leaves", "length_ang": 3.846, "bond_order": 0, "charge": -0.43}, {"atoms": "Si2–O1", "group": "OH", "length_ang": 1.609, "bond_order": 0.81, "charge": -0.96, "hydrogen_bonds_accepted": 0}, {"atoms": "Si2–O3", "group": "OH", "length_ang": 1.634, "bond_order": 0.75, "charge": -0.92, "hydrogen_bonds_accepted": 0}, {"atoms": "Si2–O4", "group": "OH", "length_ang": 1.616, "bond_order": 0.8, "charge": -0.95, "hydrogen_bonds_accepted": 0}, {"atoms": "Si2–F8", "group": "F", "length_ang": 1.619, "bond_order": 0.6, "charge": -0.6, "hydrogen_bonds_accepted": 0}]}], "barrier": {"at_25_C_kJ_per_mol": {"ωB97M-V": 137.9, "PBE0-D3(BJ)": 135.7, "r²SCAN-D4": 121.2, "LC-ωPBE-D3(BJ)": 158.2, "CCSD(T)": 142.9, "ωB97M-V in C-PCM": 127.5}, "range_over_the_methods_kJ_per_mol": 37.0, "that_range_as_percent_of_ωB97M-V's_barrier": 27, "by_ωB97M-V_it_runs": "from the separate reactants to saddle 2", "its_parts_by_ωB97M-V_kJ_per_mol": {"energy_in_a_vacuum": -31.9, "the_continuum": 93.8, "zero_point_energy": 10.9, "thermal_enthalpy": -8.2, "minus_T_times_entropy": 73.4}, "the_same_rise_by_the_structures'_B3LYP-D4_kJ_per_mol": 154.0}, "rates": [{"celsius": 25, "barrier_by_ωB97M-V_kJ_per_mol": 137.9, "log10_of_the_rate_per_second_with_1_mol_per_L_of_etchant": {"ωB97M-V": -11.4, "PBE0-D3(BJ)": -11.0, "r²SCAN-D4": -8.4, "LC-ωPBE-D3(BJ)": -14.9, "CCSD(T)": -12.2, "ωB97M-V in C-PCM": -9.5}, "log10_of_the_dilute_rate_constant_from_the_separate_reactants_by_ωB97M-V_L_per_mol_s": -11.4}, {"celsius": 80, "barrier_by_ωB97M-V_kJ_per_mol": 150.8, "log10_of_the_rate_per_second_with_1_mol_per_L_of_etchant": {"ωB97M-V": -9.4, "PBE0-D3(BJ)": -9.1, "r²SCAN-D4": -7.0, "LC-ωPBE-D3(BJ)": -12.4, "CCSD(T)": -10.2, "ωB97M-V in C-PCM": -7.9}}], "net_reaction": {"about": "That bond's reaction with the neutral reagent, between separate molecules in the continuum with no explicit water, each at 1 mol/L but for water, which is pure. Against eight measured equilibria, ωB97M-V's net reactions are 28 kJ/mol (109%) too favourable for the four in which HF replaces a borate's OH, and 6 (47%) off on average for the rest. Against the NBS tables (Wagman et al., J. Phys. Chem. Ref. Data 11, Suppl. 2, 1982), ωB97M-V in SMD hydrates a lone HF 14 kJ/mol (43%) too weakly, and a water 4 kJ/mol (16%) too strongly, which by itself makes the side with HF too high.", "smiles": "F + O[Si](O)(O)CCl >> CCl + O[Si](O)(O)F", "free_energy_at_25_C_kJ_per_mol": {"ωB97M-V": -146.3, "PBE0-D3(BJ)": -140.0, "r²SCAN-D4": -151.9, "LC-ωPBE-D3(BJ)": -141.3, "CCSD(T)": -147.8, "ωB97M-V in C-PCM": -150.0}, "energy_without_thermal_terms_by_ωB97M-V_kJ_per_mol": -140.7}, "starts_in_the_search": 7831, "series": ["Si(OH)₃ bound to an organic group, in which what changes is the group that leaves", "Si(OH)₃–CH₂Cl with each etchant"], "structures_ang": {"the separate cluster": ["O 1.268 0.810 -1.209", "Si 0.463 0.062 0.006", "O 0.929 -1.512 -0.029", "O 0.839 0.818 1.407", "C -1.383 0.252 -0.204", "Cl -2.300 -0.681 1.063", "H 1.283 0.409 -2.092", "H 0.562 -2.136 0.615", "H 1.751 0.803 1.734", "H -1.716 -0.127 -1.179", "H -1.695 1.302 -0.113"], "the reactants' complex": ["O -1.036 1.520 -0.931", "Si -0.456 0.149 -1.618", "O 1.182 0.134 -1.624", "O -1.085 -1.193 -0.914", "C -1.057 0.065 -3.386", "Cl -0.463 1.456 -4.398", "F -1.144 1.024 2.872", "F 0.047 2.274 1.354", "O -0.886 -1.410 1.788", "O 1.864 -1.584 1.995", "O 2.270 0.848 0.724", "H -0.633 1.851 -0.088", "H 1.653 0.400 -0.784", "H -1.047 -1.287 0.072", "H -2.154 0.090 -3.434", "H -0.713 -0.853 -3.882", "H -0.587 1.626 2.177", "H -1.457 -2.060 2.227", "H -1.062 -0.547 2.236", "H 2.178 -2.293 1.414", "H 0.880 -1.624 1.935", "H 2.176 0.000 1.221", "H 1.531 1.413 1.045"], "saddle 1": ["O 1.753 0.925 1.823", "Si 0.290 1.565 1.347", "O 0.088 2.654 2.621", "O -1.116 0.755 1.666", "C 0.347 2.631 -0.218", "Cl 0.411 4.437 0.059", "F 0.524 0.079 -0.212", "F -2.820 -0.917 0.013", "O -1.288 -0.790 -1.821", "O -0.212 -3.296 -2.011", "O 1.116 -2.457 0.233", "H 2.094 0.267 1.199", "H 0.763 3.342 2.696", "H -1.430 0.092 1.029", "H -0.541 2.455 -0.839", "H 1.233 2.396 -0.818", "H -2.198 -0.890 -0.819", "H -0.975 -1.714 -2.004", "H -0.537 -0.382 -1.302", "H 0.309 -3.116 -1.188", "H -0.836 -3.997 -1.769", "H 0.944 -1.488 0.109", "H 2.081 -2.549 0.205"], "intermediate 1": ["O 0.669 0.720 1.153", "Si -0.865 0.726 0.448", "O -1.177 -0.871 1.214", "O -1.093 0.054 -1.084", "C -2.343 1.612 1.261", "Cl -3.721 0.589 1.888", "F -0.444 2.253 -0.257", "F 0.138 -2.845 0.992", "O 2.962 -0.995 -2.043", "O 0.445 -2.178 -1.701", "O 2.867 1.270 -0.377", "H 0.849 -0.036 1.731", "H -2.112 -1.114 1.289", "H -0.993 0.700 -1.799", "H -2.804 2.303 0.545", "H -1.996 2.203 2.121", "H -0.443 -1.975 1.093", "H 2.928 -0.195 -1.473", "H 2.084 -1.423 -1.923", "H -0.131 -1.390 -1.561", "H 0.447 -2.600 -0.820", "H 2.666 2.071 -0.884", "H 2.066 1.119 0.184"], "saddle 2": ["O -0.689 0.151 1.335", "Si -1.132 -1.182 0.491", "O -1.120 -2.615 1.283", "O -0.764 -1.168 -1.120", "C 1.553 -1.751 0.226", "Cl 1.737 -3.617 0.444", "F 1.535 2.038 -1.647", "F -2.746 -0.936 0.457", "O 1.641 1.440 1.022", "O -0.731 1.415 -2.057", "O -1.897 2.419 0.179", "H 0.233 0.516 1.239", "H 0.538 1.765 -1.850", "H 0.228 -1.390 -0.980", "H 1.897 -1.369 1.201", "H 2.357 -1.514 -0.493", "H -0.785 0.451 -1.830", "H 1.685 1.661 0.066", "H 2.432 0.905 1.192", "H -0.287 -3.122 1.221", "H -1.246 1.863 -1.333", "H -2.864 2.375 0.231", "H -1.576 1.665 0.724"], "the products' complex": ["O -0.096 -0.817 1.546", "Si -1.192 -1.464 0.562", "O -1.023 -3.089 0.513", "O -1.227 -0.877 -0.943", "C 2.269 -1.559 -1.114", "Cl 2.174 -3.265 -0.509", "F 0.339 1.620 1.791", "F -2.662 -1.281 1.214", "O -2.036 2.449 1.101", "O 1.448 2.165 -0.502", "O -1.129 1.709 -1.416", "H 0.075 0.185 1.634", "H 1.098 1.953 0.407", "H 1.603 -1.473 -1.979", "H 1.947 -0.900 -0.301", "H 3.310 -1.367 -1.393", "H -1.183 0.112 -1.128", "H -1.151 2.145 1.443", "H -2.674 1.805 1.443", "H -0.167 -3.425 0.197", "H 2.035 1.427 -0.725", "H -0.178 1.908 -1.239", "H -1.581 2.039 -0.603"]}, "run_times": ["search by a learned potential (OrbMol-v2) plus a model of solvation, 3 runs (11 to 23 atoms): 54 to 1,546 s each on 16 vCPUs (AMD EPYC).", "convergence of saddles, with the descents to their ends, by B3LYP-D4 in C-PCM water, in PySCF, 2 runs (23 atoms): 493 to 557 s each on 8 vCPUs (AMD EPYC).", "relaxation of the lowest candidates by B3LYP-D4 in C-PCM water, in PySCF, 3 runs (23 atoms): 331 to 404 s each on 8 vCPUs (AMD EPYC).", "vibrations by B3LYP-D4 in C-PCM water, in PySCF, 5 runs (23 atoms): 426 to 633 s each on 16 vCPUs (AMD EPYC, Intel Xeon).", "relaxation of the lowest candidates by B3LYP-D4 in C-PCM water, in PySCF, 5 runs (2 to 12 atoms): 12 to 113 s each on 4 vCPUs (AMD EPYC).", "vibrations by B3LYP-D4 in C-PCM water, in PySCF, 5 runs (2 to 12 atoms): 7 to 189 s each on 4 vCPUs (AMD EPYC).", "search by a learned potential (OrbMol-v2) plus a model of solvation, 3 runs (2 to 8 atoms): 11 to 142 s each on 4 vCPUs (AMD EPYC).", "def2-TZVPD single points in PySCF, in four functionals in SMD water, and in ωB97M-V also in C-PCM and a vacuum, 10 runs (2 to 23 atoms): 11 to 1,180 s each on 4 vCPUs (AMD EPYC, Intel Xeon)."]}